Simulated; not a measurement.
{"material": "amorphous SiO₂/largely crystalline HfO₂ with an oxide layer of 50% Al and 50% B", "family": "dipole layers between amorphous silica and largely crystalline hafnia", "design": {"dopant": "Al", "codopant": "B", "share": 50}, "added_cations_1e14_per_cm2": {"Al": 3.63, "B": 3.63}, "method": "Learned potentials made this structure. NEP89 quenched the two films, and PET-MAD relaxed them, and then, with every mass set to 25 u, melted the middle of the stack at 5000 K, held it at 3200 K for 4.5 ps, cooled it to 1400 K in 9 ps and then to 100 K, and relaxed it. r²SCAN at 500 eV (PAW, Γ point, dipole correction) then relaxed it for up to 12 steps, towards 0.12 eV/Å. Atoms tagged 0 stayed where the potentials put them, and those tagged 2 moved as one body. The undoped stacks' and crystalline oxides' values were calculated beforehand in the DFT code, with the same PAW files. A threshold shift is the vacuum step of a blank, which is the same stack with a layer of HfO₂, less this stack's.", "check_against_measurements": "This method missed its check: for six elements, differences between mean shifts were 0.32 V off, where 0.25 was allowed and predicting no change gives 0.44. That supports a large change's direction, and not its size. The other quantities are unchecked. Measured with Al alone, in other stacks: +40 mV for each 10¹⁴/cm² (Suarez-Segovia et al., IEEE Electron Device Letters), and +0.12 V for 0.56 nm of its oxide (Zheng et al., IEEE Transactions on Electron Devices, 2022). No measured shift was compared for B.", "limits": "There is no silicon channel, gate metal or fixed charge, and the layer was put at the interface by hand. The potentials have no explicit long-range electrostatics. PET-MAD's energies favour large dipoles more than r²SCAN's do, so it probably exaggerates differences between layers. The slab's free faces can set its gap. The melt's height is fixed by an assumed volume for each oxide, which the added thickness mostly repeats.", "note": "This is one small glass. Its step scatters from glass to glass by 0.6 to 1.2 V, depending on the layer, so only the mean of many is a prediction. A state's shares are as the DFT code divides it among the atoms, and another division would give other shares.", "zero_of_the_shifts": "The blank only adds HfO₂ to HfO₂, which should shift nothing, yet its vacuum step lies 0.26 ± 0.05 V from that of the stack with no layer, for an unknown cause. So the zero of these shifts is unsure by about that much, and those from the blank were mostly more negative than the measured ones.", "threshold_shift_of_all_cells_V": {"mean": 0.003, "standard_error": 0.094, "cells": 128, "mean_from_the_stack_with_no_layer": 0.268}, "r2SCAN": {"vacuum_step_hafnia_less_silica_eV": -1.021, "slab_gap_eV": 4.322, "highest_filled_state_shares": {"Si": 0.0, "O": 0.95, "Hf": 0.03, "Al": 0.01, "B": 0.01}, "lowest_empty_state_shares": {"Si": 0.0, "O": 0.41, "Hf": 0.58, "Al": 0.0, "B": 0.01}, "threshold_shift_V": -0.505, "largest_force_left_eV_per_angstrom": 0.109, "dopants": {"Al": {"effective_coordination_number": 3.87, "oxygen_bond_angstrom": 1.757, "share_of_its_oxygens_on_Si": 0.19, "share_of_its_oxygens_on_Hf": 0.75}, "B": {"effective_coordination_number": 3.17, "oxygen_bond_angstrom": 1.396, "share_of_its_oxygens_on_Si": 0.08, "share_of_its_oxygens_on_Hf": 0.77}}, "Si_O_Si_bridges": 46, "oxygens_on_one_Si": 4, "O_O_bonds": 0}, "structure_from_the_learned_potentials": {"cell_angstrom": [10.5, 10.5, 29.0], "elements": "Si Si O O Si O Si O Si Si O O O O O O Si O O Si O O Si O O O O O Si O O O O Si O O Si Si O O Si O Si Si O O Si Si O O O O O O Si O O O O O O O Si O O Si O Si Si O O Si O O O Hf Hf O Hf Hf O Hf Hf O O O O O O Hf O O O O O O O O O Hf Hf O O O Hf Hf O O O Hf O O O O Hf O Hf O O Hf Hf O Hf Hf Hf Hf O O O O O Hf O Hf O O O O O Hf O O O Hf Al O O O O B O Al O Al B O O O Al O O B O B", "tags": "10101111000111100010000110110000000110011110001110101001110001100001000111221222111212212211122122212112111212222121112212112121112222112121112211111111111111111111", "positions_angstrom": [[0.862, 3.897, 12.012], [3.743, 7.962, 6.356], [8.131, 5.802, 12.456], [6.683, 7.696, 8.251], [9.565, 6.31, 12.021], [1.303, 7.893, 9.657], [6.418, 8.402, 11.469], [2.712, 5.624, 9.421], [7.82, 4.75, 7.409], [2.595, 2.684, 7.685], [5.491, 1.182, 6.522], [2.324, 0.799, 12.643], [4.863, 5.34, 12.767], [4.579, 0.228, 13.649], [6.046, 9.605, 10.443], [7.615, 5.301, 8.927], [2.109, 6.927, 8.665], [10.08, 1.79, 8.522], [6.418, 6.998, 10.623], [6.416, 6.373, 9.135], [4.412, 10.348, 8.484], [3.906, 3.559, 8.004], [4.159, 0.345, 6.948], [7.759, 8.949, 12.238], [5.418, 7.989, 12.684], [9.396, 4.462, 7.245], [4.357, 2.68, 12.801], [4.384, 0.929, 10.941], [6.806, 7.455, 6.639], [1.114, 6.364, 7.533], [6.284, 1.548, 9.019], [2.072, 2.208, 9.122], [2.573, 7.153, 5.504], [4.028, 4.717, 9.125], [5.128, 5.672, 8.472], [0.342, 3.514, 10.528], [10.179, 7.969, 9.704], [6.64, 1.864, 7.453], [7.368, 5.939, 6.383], [2.425, 4.178, 12.165], [0.752, 0.91, 12.383], [1.351, 7.623, 18.148], [9.368, 9.095, 12.176], [9.496, 8.738, 6.711], [3.752, 9.564, 6.056], [1.523, 3.654, 7.012], [3.942, 1.131, 12.497], [0.589, 2.125, 9.71], [4.487, 4.094, 10.539], [0.493, 5.216, 5.316], [0.127, 5.198, 12.535], [6.892, 3.44, 7.176], [9.987, 7.714, 12.763], [9.544, 8.254, 8.272], [1.056, 6.641, 5.941], [9.672, 6.599, 10.418], [9.736, 9.216, 10.608], [0.533, 0.961, 10.798], [3.296, 7.754, 7.92], [2.926, 1.389, 6.795], [8.011, 1.134, 7.056], [10.11, 10.362, 12.893], [4.059, 4.101, 12.109], [10.473, 7.84, 5.759], [5.292, 7.533, 6.023], [9.605, 1.288, 7.028], [10.063, 10.273, 6.646], [5.317, 0.377, 9.734], [0.107, 3.94, 6.308], [7.954, 8.522, 6.169], [10.096, 2.412, 5.919], [5.201, 6.686, 13.626], [9.555, 6.875, 17.446], [5.236, 0.719, 17.814], [1.889, 4.023, 21.867], [8.608, 0.522, 23.249], [7.966, 7.202, 16.275], [4.607, 7.528, 21.674], [3.362, 0.524, 23.259], [6.023, 2.273, 22.148], [3.865, 7.363, 17.833], [9.431, 0.161, 16.162], [4.146, 0.157, 15.594], [9.859, 4.026, 21.663], [2.78, 9.408, 16.076], [9.858, 0.525, 21.667], [4.658, 2.277, 23.625], [3.592, 9.459, 19.656], [4.608, 0.528, 21.671], [0.775, 5.774, 22.149], [5.776, 2.053, 19.988], [5.914, 9.69, 16.183], [6.112, 5.776, 19.953], [9.856, 7.525, 21.664], [1.888, 7.526, 21.869], [7.558, 0.486, 17.454], [9.906, 2.276, 23.623], [7.466, 9.275, 23.673], [7.465, 5.77, 23.678], [9.524, 0.357, 19.548], [6.022, 9.274, 22.151], [2.275, 4.418, 17.434], [8.683, 9.094, 19.484], [2.215, 2.274, 23.684], [0.358, 5.36, 16.531], [9.942, 7.522, 19.386], [8.523, 5.982, 19.727], [2.216, 9.275, 23.683], [0.802, 9.033, 20.113], [3.36, 7.524, 23.26], [7.137, 0.524, 21.857], [4.608, 4.031, 21.673], [1.888, 0.524, 21.87], [2.94, 2.361, 19.387], [0.775, 2.274, 22.152], [8.409, 2.063, 19.329], [4.786, 5.703, 18.46], [7.471, 4.278, 18.612], [9.907, 9.27, 23.623], [8.611, 7.52, 23.25], [9.246, 3.912, 19.676], [7.464, 2.272, 23.672], [4.141, 0.894, 19.62], [2.624, 7.768, 19.713], [0.774, 9.273, 22.152], [6.644, 2.481, 18.169], [7.138, 4.024, 21.858], [6.82, 6.487, 17.851], [8.784, 1.993, 15.28], [0.373, 2.502, 12.924], [7.134, 7.522, 21.865], [3.36, 4.024, 23.26], [9.906, 5.771, 23.62], [8.611, 4.021, 23.248], [3.246, 5.68, 19.746], [6.679, 2.649, 16.149], [4.657, 5.775, 23.635], [7.521, 3.567, 14.113], [2.214, 5.775, 23.68], [1.849, 4.041, 19.342], [0.481, 3.949, 15.257], [10.428, 4.236, 18.144], [4.659, 9.276, 23.629], [6.02, 5.772, 22.156], [7.791, 5.244, 14.043], [6.516, 6.421, 14.609], [8.718, 8.901, 15.678], [0.484, 0.85, 15.155], [3.618, 4.787, 15.22], [6.31, 0.013, 17.154], [3.493, 1.939, 15.965], [10.462, 2.428, 14.745], [8.953, 5.75, 15.312], [2.501, 7.903, 16.813], [3.154, 6.026, 15.127], [0.427, 2.562, 20.06], [0.679, 5.798, 20.086], [10.386, 0.23, 17.841], [3.556, 3.566, 16.49], [4.893, 3.857, 17.695], [3.882, 7.025, 14.517], [7.591, 2.751, 15.177], [1.978, 6.524, 15.748], [7.288, 5.715, 19.056]]}, "structure_after_r2SCAN": {"cell_angstrom": [10.5, 10.5, 29.0], "elements": "Si Si O O Si O Si O Si Si O O O O O O Si O O Si O O Si O O O O O Si O O O O Si O O Si Si O O Si O Si Si O O Si Si O O O O O O Si O O O O O O O Si O O Si O Si Si O O Si O O O Hf Hf O Hf Hf O Hf Hf O O O O O O Hf O O O O O O O O O Hf Hf O O O Hf Hf O O O Hf O O O O Hf O Hf O O Hf Hf O Hf Hf Hf Hf O O O O O Hf O Hf O O O O O Hf O O O Hf Al O O O O B O Al O Al B O O O Al O O B O B", "tags": "10101111000111100010000110110000000110011110001110101001110001100001000111221222111212212211122122212112111212222121112212112121112222112121112211111111111111111111", "positions_angstrom": [[0.778, 3.938, 11.977], [3.743, 7.962, 6.356], [8.042, 5.926, 12.48], [6.683, 7.696, 8.251], [9.494, 6.365, 12.039], [1.29, 7.883, 9.661], [6.369, 8.423, 11.451], [2.708, 5.621, 9.41], [7.82, 4.75, 7.409], [2.595, 2.684, 7.685], [5.491, 1.182, 6.522], [2.258, 0.879, 12.67], [4.698, 5.434, 12.763], [4.484, 0.33, 13.74], [6.048, 9.628, 10.416], [7.615, 5.301, 8.927], [2.109, 6.927, 8.665], [10.08, 1.79, 8.522], [6.388, 7.012, 10.616], [6.416, 6.373, 9.135], [4.412, 10.348, 8.484], [3.906, 3.559, 8.004], [4.159, 0.345, 6.948], [7.711, 8.953, 12.234], [5.279, 8.068, 12.606], [9.396, 4.462, 7.245], [4.277, 2.744, 12.799], [4.371, 0.928, 10.981], [6.806, 7.455, 6.639], [1.114, 6.364, 7.533], [6.284, 1.548, 9.019], [2.072, 2.208, 9.122], [2.573, 7.153, 5.504], [4.028, 4.717, 9.125], [5.128, 5.672, 8.472], [0.298, 3.549, 10.482], [10.165, 7.986, 9.715], [6.64, 1.864, 7.453], [7.368, 5.939, 6.383], [2.338, 4.223, 12.114], [0.683, 0.976, 12.413], [1.038, 7.804, 18.144], [9.322, 9.133, 12.172], [9.496, 8.738, 6.711], [3.752, 9.564, 6.056], [1.523, 3.654, 7.012], [3.884, 1.184, 12.529], [0.583, 2.144, 9.707], [4.465, 4.109, 10.548], [0.493, 5.216, 5.316], [0.025, 5.218, 12.517], [6.892, 3.44, 7.176], [9.958, 7.762, 12.768], [9.544, 8.254, 8.272], [1.056, 6.641, 5.941], [9.619, 6.636, 10.434], [9.717, 9.239, 10.608], [0.508, 1.009, 10.818], [3.296, 7.754, 7.92], [2.926, 1.389, 6.795], [8.011, 1.134, 7.056], [10.036, 10.416, 12.879], [3.969, 4.154, 12.099], [10.473, 7.84, 5.759], [5.292, 7.533, 6.023], [9.605, 1.288, 7.028], [10.063, 10.273, 6.646], [5.297, 0.398, 9.747], [0.107, 3.94, 6.308], [7.954, 8.522, 6.169], [10.096, 2.412, 5.919], [4.982, 6.812, 13.591], [9.238, 7.045, 17.463], [4.946, 0.905, 17.777], [1.489, 4.222, 21.867], [8.209, 0.721, 23.249], [7.675, 7.396, 16.294], [4.208, 7.727, 21.674], [2.962, 0.724, 23.258], [5.623, 2.473, 22.148], [3.549, 7.554, 17.847], [9.168, 0.363, 16.182], [3.922, 0.324, 15.668], [9.46, 4.226, 21.663], [2.529, 9.59, 16.102], [9.459, 0.724, 21.667], [4.258, 2.477, 23.625], [3.301, 9.651, 19.65], [4.208, 0.727, 21.671], [0.376, 5.974, 22.149], [5.422, 2.234, 19.981], [5.685, 9.794, 16.263], [5.73, 6.014, 19.956], [9.457, 7.725, 21.664], [1.488, 7.726, 21.868], [7.295, 0.686, 17.493], [9.506, 2.476, 23.623], [7.066, 9.474, 23.672], [7.066, 5.969, 23.678], [9.179, 0.668, 19.527], [5.623, 9.474, 22.151], [1.977, 4.604, 17.434], [8.407, 9.354, 19.446], [1.816, 2.474, 23.684], [0.062, 5.533, 16.51], [9.598, 7.746, 19.382], [8.142, 6.242, 19.731], [1.817, 9.474, 23.683], [0.51, 9.183, 20.117], [2.961, 7.724, 23.26], [6.738, 0.723, 21.857], [4.208, 4.231, 21.673], [1.488, 0.724, 21.87], [2.591, 2.541, 19.391], [0.375, 2.473, 22.152], [8.06, 2.339, 19.338], [4.422, 5.884, 18.463], [7.107, 4.515, 18.646], [9.507, 9.47, 23.623], [8.212, 7.72, 23.25], [8.913, 4.212, 19.66], [7.065, 2.471, 23.672], [3.81, 1.089, 19.595], [2.304, 7.984, 19.735], [0.374, 9.473, 22.152], [6.323, 2.712, 18.18], [6.738, 4.224, 21.858], [6.471, 6.698, 17.842], [8.538, 2.167, 15.227], [0.277, 2.575, 12.914], [6.735, 7.722, 21.865], [2.961, 4.223, 23.259], [9.507, 5.971, 23.62], [8.211, 4.221, 23.248], [2.862, 5.868, 19.739], [6.466, 2.848, 16.169], [4.258, 5.974, 23.635], [7.254, 3.761, 14.11], [1.815, 5.974, 23.679], [1.497, 4.219, 19.338], [0.217, 4.113, 15.238], [10.092, 4.399, 18.089], [4.26, 9.476, 23.629], [5.621, 5.971, 22.156], [7.581, 5.424, 14.05], [6.285, 6.583, 14.588], [8.492, 9.083, 15.728], [0.224, 1.0, 15.146], [3.35, 4.971, 15.228], [6.063, 0.178, 17.191], [3.231, 2.116, 15.952], [10.234, 2.582, 14.716], [8.698, 5.938, 15.336], [2.197, 8.082, 16.823], [2.894, 6.214, 15.099], [0.052, 2.756, 20.06], [0.239, 5.913, 20.075], [10.112, 0.538, 17.859], [3.249, 3.746, 16.486], [4.578, 4.031, 17.698], [3.636, 7.175, 14.432], [7.353, 2.942, 15.171], [1.72, 6.716, 15.72], [6.912, 5.953, 19.06]]}, "run_times": ["melt and quench of 2 cells with the learned potential PET-MAD, 64 runs (164 atoms): 2,103 to 6,297 s each on 4 vCPUs (AMD EPYC, Intel Xeon).", "r²SCAN relaxation, 128 runs (164 atoms): 118 to 925 s each on 16 vCPUs (AMD EPYC, Intel Xeon).", "HSE06 single point, 4 runs (164 atoms): 369 to 558 s each on 16 vCPUs (AMD EPYC)."]}